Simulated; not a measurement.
{"formula": "Cu2CoGa", "space_group": "P4/mmm", "property": "Bader charges", "method": {"name": "r²SCAN, with Bader's analysis of the density", "program": "our DFT code", "known_error": "In our tests on over 100 crystals, our DFT code's and VASP's mean charges of an element differed by 0.01 e in the median, and by about 0.3 e at most, in perchlorates, where our DFT code's match a calculation with all the electrons."}, "notes": ["A Bader charge is not an oxidation state: in a salt it's usually smaller, and in an alloy it also counts how the atoms share the space.", "Our own script averages the atoms' charges, and gives any maximum of the density on a bond between two like atoms of a non-metal or metalloid to those atoms.", "Electrons between the atoms, as in an electride, count as an atom's unless the density has a maximum there.", "The remaining notes are on the crystal's structure and ground state.", "r²SCAN puts the magnetic metals Cr, Fe and Co too low in energy beside many of their compounds, so one that has been made can seem unstable, most of all where that element is among its competing phases.", "r²SCAN can give a metal moments that are too large, or that the real one lacks, and can choose the wrong order."], "values": {"mean_charges_e": {"Cu": -0.13, "Co": 0.05, "Ga": 0.21}, "mean_basin_volumes_Å3": {"Cu": 11.8, "Co": 11.8, "Ga": 12.6}}, "structure": {"cell": {"a": 3.587, "c": 3.737}, "sites": [["Cu", "2e", 0, 0.5, 0.5], ["Co", "1a", 0, 0, 0], ["Ga", "1c", 0.5, 0.5, 0]], "relaxed_in": "r²SCAN", "starting_structure": "a calculated one from the Alexandria database"}, "ground_state": {"method": "r²SCAN", "program": "our DFT code", "energy_above_hull_meV_per_atom": 53, "magnetic_order": "ferromagnetic"}, "run_times": {"this_property": ["Our DFT code, r²SCAN single point with Bader charges (4 atoms, 4,312 k-points, spin-polarised): 1.7 min on 4 vCPUs (Intel Xeon)."]}}